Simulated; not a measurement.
{"formula": "Ba2LuReO6", "space_group": "Fm-3m", "property": "band gap", "method": {"name": "HSE06, without phonons or spin–orbit coupling", "program": "dft", "known_error": "In our one test on a magnet of a 4d or 5d metal HSE06's gap was about 2 eV wider than the measured one, and in 44 magnetic insulators of 3d metals it missed by 0.7 eV on average."}, "notes": ["Whether the gap is direct is judged in the zone of the magnetic cell, which is twice as large as the crystal's primitive cell and folds its bands.", "HSE06 with spin–orbit coupling isn't set up here for magnets.", "Spin–orbit coupling, which is left out, may change this gap.", "The remaining notes are on the crystal's structure and ground state.", "Without a U, r²SCAN can turn an insulating oxide or halide with moments into a metal.", "The magnetic orders were compared without spin–orbit coupling, which is strong on Re, and can change which is lowest.", "r²SCAN can give a metal moments that are too large, or that the real one lacks, and can choose the wrong order."], "caution": "Some of these results are doubtful; see the notes after them.", "values": {"band_gap_eV": 0.77, "gap_type": "indirect", "least_direct_gap_eV": 1.3, "band_gap_with_spin_orbit_eV": null}, "structure": {"cell": {"a": 8.308}, "sites": [["Ba", "8c", 0.25, 0.25, 0.25], ["Lu", "4a", 0, 0, 0], ["Re", "4b", 0.5, 0.5, 0.5], ["O", "24e", 0.2632, 0, 0]], "relaxed_in": "r²SCAN", "starting_structure": "a calculated one from the Materials Project"}, "ground_state": {"method": "r²SCAN", "program": "dft", "energy_above_hull_meV_per_atom": 0, "band_gap_eV": 0.0, "band_gap_with_spin_orbit_eV": 0.0, "magnetic_order": "antiferromagnetic"}, "notes_on_the_results": {"notes": ["HSE06 can hold up moments and open a false gap in a compound of a 4d or 5d metal that is really a metal, as many ruthenates and molybdates are.", "The structure was relaxed as a metal's, since r²SCAN leaves it no gap.", "The remaining notes are on the crystal's structure and ground state.", "The crystal's relaxation began in space group C2/m with 10 atoms in the primitive cell, and ended within 0.03 Å of the higher symmetry of space group Fm-3m."]}, "run_times": {"this_property": ["HSE06 single point with band energies (20 atoms, 64 k-points, bands at 9 k-points, spin-polarised): 3.0 min on 16 vCPUs (Intel Xeon).", "HSE06 single point with band energies (20 atoms, 64 k-points, bands at 9 k-points, spin-polarised): 1.8 min on 32 vCPUs (Intel Xeon).", "PBEsol+U single point, 2 runs (20 atoms, 15 k-points, spin-polarised): 19 s to 1.8 min each on 4 vCPUs (Intel Xeon).", "PBEsol+U search for the lowest filling of the orbitals (20 atoms, 15 k-points, spin-polarised, light settings): 79 s on 4 vCPUs (Intel Xeon).", "PBEsol+U single point, 2 runs (20 atoms, 15 k-points, spin-polarised): 7 to 22 s each on 4 vCPUs (Intel Xeon).", "Together these used 2.0 vCPU-hours."]}}